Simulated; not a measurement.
{"property": "capture of carriers at a defect's level", "host": "monoclinic HfO₂", "formula": "HfO2", "space_group": "P2_1/c", "defect": "W on a site of Hf", "symbol": "W_Hf", "level": "(0/-1)", "series": ["Capture at the levels of W_Hf in monoclinic HfO₂", "Capture at the (0/-1) level of W_Hf in monoclinic HfO₂, alone and with a neighbouring defect", "Capture at the (0/-1) level of defects on a site of Hf in monoclinic HfO₂", "Capture at the (0/-1) level of W on a cation's site, in several hosts"], "method": "Every value is calculated by DFT, and not measured, in our plane-wave PAW DFT code. Each is under its method's name: the screened hybrid HSE06; DD-r²SCAN, which is r²SCAN with a share of 1/ε∞ = 0.22 of unscreened exact exchange; the middle-range hybrid HISS; or plain r²SCAN, whose gap is too narrow. The cell has 144 sites, on r²SCAN's lattice, with one mean-value k-point and smooth cutoffs centred on 510 eV (HSE06 and HISS) and 540 eV (DD-r²SCAN and r²SCAN). Each charge's start came from a search of many sites, shapes and spins in r²SCAN and HSE06, on an earlier build. HSE06 relaxed those starts. To find two states that a downhill path joins, one charge's structure is then given the other charge and relaxed. Each method relaxed both states at those spins, and followed each along the line through the minima, with closed shells kept unpolarised. Lower electronic states were searched for at both minima's structures, and not at the other points. The points take a looser SCF tolerance than the default, which moved a test's energy by under 0.2 meV. Where the carrier leaves its orbital on the defect, the difference of the two curves is extended as a straight line. Levels have Kumagai and Oba's correction (Phys. Rev. B 89, 195205), and count from that method's own band edges. The ions beyond the cell are added, as a second vibration that a point charge displaces, to the relaxation energies, Huang–Rhys factors, light, barriers and cross-sections. Cross-sections follow Alkauskas, Yan and Van de Walle (Phys. Rev. B 90, 075202), on each method's anharmonic curves. All take HSE06's electron–phonon coupling with the bands within 26 meV of the edge, uncorrected for the cell's charge, and a point charge's Sommerfeld factor at HSE06's harmonic mean mass. That analysis is by our own code. There is no spin–orbit coupling, dispersion term, vibrational entropy or narrowing of the gap by vibrations.", "lab_check": {"result": "This kind missed most of the marks that were set before it was compared with measurements. Only its levels passed. The figures are HSE06's, mostly for Si, Ge and GaN, and no gate oxide or silicon nitride was checked.", "levels": "Passed in HSE06 and DD-r²SCAN, and missed in the other two. 55 of 57 were found, and missed by 0.13 eV on average (10% of the gap), and by up to 0.67. DD-r²SCAN's missed by 0.13, HISS's by 0.18 and r²SCAN's by 0.28. Differences within a host missed by 0.14 eV, which is 90% of their mean size, though those over 0.2 eV had the right sign in 93% of pairs. The only three in oxides (Ga₂O₃ and ZnO) were all about 0.4 eV too shallow (34 to 71% of their depth). HSE06's gaps of GaN and AlN are 8% too narrow, and the other hybrids' 5 to 16% too wide. Oxides' gaps may be further off.", "relaxation_energies": "Missed. 20 were too large by 0.17 eV on average (53% of the measured mean), as an offset and not a factor, and the other hybrids' were larger still. In GaN about 0.07 eV of that comes from how the measured ones are defined. Changes within a host were good to 28%, and those over 0.1 eV had the right sign in 96% of pairs. Ten phonon energies were 37% too low, largely as they leave out the ions beyond the cell.", "light": "Missed. All 16 energies were too low, by 0.45 eV on average (17%; DD-r²SCAN's missed by 12% and HISS's by 11%) and by up to 1.3 in ZnO, though changes over 0.2 eV within a host all had the right sign. Ten widths in GaN were within 11% on average, but their order was unreliable.", "cross_sections": "Missed badly. 30 of 44 got a value. The 16 that release under three times their relaxation energy were off by a median factor of 10, and by up to 10⁵. The other 14 were off by a median factor of about 6,000, and by up to 10¹⁰ or more, nearly all too low, as were all 7 at attractive centres.", "barriers": "Missed. The cross-sections' own had a value for only 11, which missed by 0.02 eV on average, or as much as their size. Of the 16 classical barriers on the curves, 8 were under 0.1 eV, and the rest were 0.12 to 2.3 eV. So a high barrier or a small cross-section here doesn't show that the real capture is slow."}, "known_error": "A random sample, of 69 levels of 25 defects, was repeated in HSE06 in a cell about twice as large, at one k-point. In gaps over 2 eV the levels moved by 0.3% of the gap on average, the relaxation energies by 1.5% of their mean and the barriers by 5% of theirs. In narrower gaps those were 1.3%, 7% and 27%, the last mostly in a few cases. Cross-sections typically moved under twofold, but at worst by over 10⁵ (in Ge). By the later, fuller set of those repeats, about one in nine distances between the minima, and one in seven Huang–Rhys factors, moved by 10% or more. Searching 26 crossings in all coordinates changed their barriers by about 20% of their mean, and lowered 5 by over 0.1 eV. In a small cell, VASP's HSE06 repeated 172 sums of the two relaxation energies to 0.3% of their mean in the wider gaps, and to 0.5% in the narrower. In one more it ended in another electronic state, and was 55% higher. A barrier that rests on an extended curve is rough. Searching 61 defects again, with three times the random moves, found a lower state at 7 of their 183 stable charges (4%).", "definitions": "Q is the mass-weighted distance along the straight line from the higher charge's minimum (x = 0) to the lower's (x = 1). A charge's relaxation energy is its energy at the other's structure above its own minimum. Its phonon energy is from the cell's curvature along Q about that minimum, and its Huang–Rhys factor counts the phonons in its relaxation. A barrier on the curves is the least classical energy at which the two states meet, with the carrier at its band's edge. Tunnelling or a crossing off the line can make a real activation energy far lower, and a repulsive centre's field adds to it. Marcus's is (released − λ)²/4λ, for the mean relaxation energy λ, where the two are within twofold. A capture is inverted if it releases more than the final charge's relaxation energy. Light's energies are vertical ones, between the level and that band's edge. They're given where they lie in the gap and both charges keep the carrier on the defect, and don't show that it glows. A width is at half height, for a Gaussian. It takes one vibration along the line for all those in the cell, and so is narrower than they would give wherever soft and stiff ones both take part. A cross-section is for direct capture by many phonons alone, into one final structure, and is the coefficient over √(3kT/m), with the density-of-states mass. It leaves out capture through excited or hydrogen-like states, other vibrations, Auger capture and light, so a real one can be far larger. The carrier is taken to be in its band, though many oxides trap holes by themselves. A host's atom between the sites, with an empty site beside it, has sometimes just swung aside by about 1 Å, with its bonds whole. A small v is a vacancy.", "notes_with_values_in_HSE06_unless_they_name_another_method": ["In this host HSE06 traps a hole with no defect, about 0.11 eV from its band's edge. So a defect binds one only by as much as its level is deeper than that.", "Some of these results are doubtful; see the notes after them."], "band_gap_eV": {"HSE06": 5.72, "DD-r²SCAN": 6.58, "HISS": 6.58, "r²SCAN": 4.59}, "level_above_valence_band_eV": {"HSE06": 4.92, "DD-r²SCAN": 5.29, "HISS": 5.49, "r²SCAN": 4.2}, "distance_between_the_minima_u½Å": {"HSE06": 3.74, "DD-r²SCAN": 3.72, "HISS": 3.67, "r²SCAN": 3.69}, "longest_move_of_an_atom_Å": {"HSE06": 0.33, "DD-r²SCAN": 0.33, "HISS": 0.33, "r²SCAN": 0.31}, "part_of_each_relaxation_energy_from_ions_beyond_the_cell_eV": 0.28, "states": [{"charge": 0, "net_spin_μB": 2, "structure_in_HSE06": "One W lies on a 7-fold site of Hf, with 7 O at 2.02 to 2.19 Å.", "relaxation_energy_eV": {"HSE06": 1.4, "DD-r²SCAN": 1.43, "HISS": 1.47, "r²SCAN": 1.31}, "phonon_energy_meV": {"HSE06": 32, "DD-r²SCAN": 33, "HISS": 34, "r²SCAN": 31}, "Huang_Rhys_factor": {"HSE06": 38.0, "DD-r²SCAN": 38.0, "HISS": 39.0, "r²SCAN": 36.0}}, {"charge": -1, "net_spin_μB": 3, "structure_in_HSE06": "One W lies on a 7-fold site of Hf, with 7 O at 2.02 to 2.72 Å.", "relaxation_is_a_rough_one_from_an_extended_curve_in": "HSE06 and r²SCAN", "relaxation_energy_eV": {"HSE06": 1.38, "DD-r²SCAN": 1.44, "HISS": 1.53, "r²SCAN": 1.2}, "phonon_energy_meV": {"HSE06": 25, "DD-r²SCAN": 26, "HISS": 27, "r²SCAN": 24}, "Huang_Rhys_factor": {"HSE06": 47.0, "DD-r²SCAN": 48.0, "HISS": 50.0, "r²SCAN": 42.0}}], "electron_capture": {"reaction": "W_Hf(0) + e⁻ → W_Hf(-1)", "centre": "neutral", "energy_released_eV": {"HSE06": 0.8, "DD-r²SCAN": 1.29, "HISS": 1.09, "r²SCAN": 0.38}, "barrier_rests_on_an_extended_curve_in": "HSE06 and r²SCAN", "barrier_on_the_curves_eV": {"HSE06": 0.07, "DD-r²SCAN": 0.01, "HISS": 0.04}, "Marcus's_barrier_eV": {"HSE06": 0.06, "DD-r²SCAN": 0.0, "HISS": 0.03, "r²SCAN": 0.15}, "absorbed_light_that_frees_the_carrier_eV": {"HSE06": 2.2, "DD-r²SCAN": 2.72, "HISS": 2.56, "r²SCAN": 1.7}, "doubts_on_the_cross_section": "The coupling along the line is very weak, as it is where symmetry forbids it, so other vibrations, or a band just past the edge, may carry the capture.", "direct_multiphonon_cross_section_at_300_K_cm²": {"HSE06": 6.6e-18, "DD-r²SCAN": 8.2e-17, "HISS": 2.2e-17, "r²SCAN": 2.1e-19}, "its_range_among_the_hybrids_in_decades": 1.1, "in_HSE06": {"coupling_eV_per_u½Å": 0.0017, "coupling_taken_at": "W_Hf(-1)", "Sommerfeld_factor_at_300_K": 1.0, "coefficient_at_300_K_cm³_per_s": 6.2e-11, "cross_section_cm²": {"150 K": 3.7e-18, "450 K": 8.8e-18}, "its_activation_energy_near_300_K_eV": 0.02}}, "hole_capture": {"reaction": "W_Hf(-1) + h⁺ → W_Hf(0)", "centre": "attractive", "energy_released_eV": {"HSE06": 4.92, "DD-r²SCAN": 5.29, "HISS": 5.49, "r²SCAN": 4.2}, "barrier_rests_on_an_extended_curve_in": "HSE06, DD-r²SCAN, HISS and r²SCAN", "barrier_on_the_curves_eV": {"HSE06": "over 2.5", "DD-r²SCAN": "over 2.5", "HISS": "over 2.5"}, "Marcus's_barrier_eV": {"HSE06": 2.23, "DD-r²SCAN": "over 2.5", "HISS": "over 2.5", "r²SCAN": 1.73}, "emitted_light_eV": {"HSE06": 3.52, "DD-r²SCAN": 3.86, "HISS": 4.02, "r²SCAN": 2.89}, "its_width_at_0_K_eV": {"HSE06": 0.5, "DD-r²SCAN": 0.51, "HISS": 0.51, "r²SCAN": 0.49}, "doubts_on_the_cross_section": "In HSE06 the capture releases over three times its relaxation energy, where one vibration gives far too little, and other routes usually take over. The coupling along the line is very weak, as it is where symmetry forbids it, so other vibrations, or a band just past the edge, may carry the capture. An attractive centre often captures much faster through its hydrogen-like states.", "direct_multiphonon_cross_section_at_300_K_cm²": {"HSE06": "under 1e-24", "DD-r²SCAN": "under 1e-24", "HISS": "under 1e-24", "r²SCAN": "under 1e-24"}, "in_HSE06": {"coupling_eV_per_u½Å": 0.003, "coupling_taken_at": "W_Hf(-1)", "Sommerfeld_factor_at_300_K": 15.0}}, "agreement_between_methods": {"the_level_lies": {"in the gap's upper half": "HSE06, DD-r²SCAN, HISS and r²SCAN"}, "the_lower_barrier_on_the_curves_is": {"the electron's": "HSE06, DD-r²SCAN, HISS and r²SCAN"}, "the_electron's_capture_is": {"not inverted": "HSE06, DD-r²SCAN, HISS and r²SCAN"}, "the_hole's_capture_is": {"inverted": "HSE06, DD-r²SCAN, HISS and r²SCAN"}, "range_of_λ_among_the_hybrids_as_percent_of_its_mean": 7}, "atoms_in_HSE06": {"orbital_that_takes_the_carrier": "By Löwdin's projections at x = 0.5 and one k-point, which can make like atoms differ, it has 70% on W1 (mostly d) and 6% on O7 (mostly p), and 1% on the half of the atoms that is furthest from the defect.", "bonds_and_near_distances_that_change_most_Å_from_0_to_-1": ["O7–W1 2.189 → 2.720", "Hf2–O7 2.236 → 2.128", "Hf1–O7 2.178 → 2.087", "O5–W1 2.142 → 2.227", "Hf3–O7 2.156 → 2.073", "O4–W1 2.131 → 2.212"], "columns": "atom | place at x = 0, in Å from the defect's middle | move to x = 1, in Å | moments at x = 0 and 1, in μB | Bader charges likewise", "nearest_atoms": ["W1 | 0.00 0.00 0.00 | 0.09 -0.09 0.16 | 1.53 2.29 | 2.50 2.05", "O1 | 1.69 -1.08 0.23 | 0.15 -0.02 0.01 | 0.05 0.08 | -1.32 -1.33", "O2 | 0.76 0.67 1.78 | 0.06 0.04 0.13 | 0.03 0.07 | -1.32 -1.33", "O3 | 1.20 1.49 -0.75 | -0.04 0.00 0.01 | 0.07 0.06 | -1.32 -1.34", "O4 | -1.55 1.11 0.95 | -0.03 0.01 0.01 | 0.04 0.06 | -1.37 -1.40", "O5 | -0.60 -1.47 -1.44 | -0.04 0.03 -0.02 | 0.05 0.05 | -1.37 -1.40", "O6 | -1.03 -1.53 1.15 | -0.03 -0.06 0.04 | 0.04 0.06 | -1.38 -1.39", "O7 | -1.09 1.01 -1.61 | -0.16 0.18 -0.23 | 0.03 0.05 | -1.37 -1.38", "Hf1 | 0.47 2.14 -2.62 | -0.03 -0.02 0.00 | 0.02 0.02 | 2.77 2.76", "Hf2 | -2.19 2.58 -0.46 | 0.02 -0.03 -0.02 | 0.01 0.02 | 2.77 2.78", "Hf3 | -1.75 -0.43 -3.07 | -0.01 0.04 0.00 | 0.01 0.01 | 2.77 2.77"]}, "curves_in_HSE06": {"columns": "x | Q in u½Å | the cell's energy in eV above its own minimum, of W_Hf(0) | of W_Hf(-1). Brackets mark a point that the curve leaves out, as one charge's electrons are changing their state there or before it, and a dash one that wasn't obtained.", "points": ["-0.91 | -3.39 | 2.668 | (3.584)", "-0.72 | -2.70 | 1.457 | (2.384)", "-0.52 | -1.94 | 0.648 | (1.584)", "-0.31 | -1.17 | 0.207 | (1.152)", "0.00 | 0.00 | 0.000 | (0.955)", "0.25 | 0.93 | 0.094 | 0.611", "0.50 | 1.87 | 0.336 | 0.270", "0.75 | 2.80 | 0.684 | 0.067", "1.00 | 3.74 | 1.118 | 0.000", "1.36 | 5.08 | 1.882 | 0.134", "1.77 | 6.60 | (2.785) | 0.591", "2.19 | 8.17 | – | 1.391", "2.64 | 9.86 | – | 2.592"]}, "host_crystal": {"primitive_cell_Å": ["5.1136 0.0000 -0.0068", "0.0000 5.1816 0.0000", "-0.8647 0.0000 5.2237"], "supercell_matrix": [[-1, 2, -1], [1, 2, 1], [2, -1, -1]], "nearest_image_Å": 12.4, "means_over_directions_in_r²SCAN": {"optical_permittivity": 4.55, "static_permittivity": 17.6, "mean_longitudinal_optical_phonon_meV": 83}, "masses_of_one_band_and_valley_in_HSE06": {"electron": {"density_of_states": 1.6, "harmonic_mean": 1.3}, "hole": {"density_of_states": 3.1, "harmonic_mean": 2.7}}}, "notes_on_the_results": {"notes_with_values_in_HSE06_unless_they_name_another_method": ["At the other charge's structure W_Hf(-1) has a lower electronic state than the one whose values are given: by 0.22 eV in HISS (net spin 1 μB)."]}, "run_times": ["HSE06 relaxation and search for lower electronic states in our DFT code, 3 runs (144 atoms): 32 to 44 s each on one H200.", "HSE06 in our DFT code: both charges' relaxations, the points of both curves, and the searches for lower electronic states (144 atoms): 367 s on one H200.", "HSE06 relaxation of the perfect supercell, and band edges in the primitive cell, in our DFT code (144 atoms): 19 s on one H200.", "HSE06 electron–phonon couplings with the band edges in our DFT code (144 atoms): 115 s on one H200.", "DD-r²SCAN in our DFT code: both charges' relaxations, the points of both curves, and the searches for lower electronic states (144 atoms): 418 s on one H200.", "DD-r²SCAN relaxation of the perfect supercell, and band edges in the primitive cell, in our DFT code (144 atoms): 17 s on one H200.", "HISS in our DFT code: both charges' relaxations, the points of both curves, and the searches for lower electronic states (144 atoms): 453 s on one H200.", "HISS relaxation of the perfect supercell, and band edges in the primitive cell, in our DFT code (144 atoms): 49 s on one H200.", "r²SCAN in our DFT code: both charges' relaxations, the points of both curves, and the searches for lower electronic states (144 atoms): 808 s on 32 vCPUs (AMD EPYC).", "r²SCAN relaxation of the perfect supercell, and band edges in the primitive cell, in our DFT code (144 atoms): 20 s on 32 vCPUs (AMD EPYC)."]}